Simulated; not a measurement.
{"series": "Pairs of H in oxygen vacancies in amorphous In–Zn oxide (In:Zn = 5:1)", "what_changes": "the site, named by the metals about the O that was taken out", "about": "These values are gathered from the members' own records, and the series may have further members that aren't given here. A pair of members is compared in the methods that have both. The methods disagree on it if two put it in opposite orders, each by more than any stated margin, and it's otherwise too close to tell if one is within that margin. Signs are counted likewise. A percentage is null where the mean size is within the margin. Agreement between methods doesn't show that they're right.", "quantities": [{"quantity": "the level (+2/0) from the conduction edge, in eV", "methods_and_checks": ["Plane-wave PAW DFT, in periodic amorphous cells of about 72 metal atoms that a learned potential quenched and r²SCAN relaxed. r²SCAN found the structures, and the hybrids are single points there. DD-PBE0 has 1/ε∞ of exact exchange, and HISS is a double range-separated hybrid. \"HSE06, relaxed\" is no single point, but has each structure converged again in HSE06. At each charge DFT relaxed starting structures about the site, and for a full shell that stayed there a learned potential proposed more. The lowest form at the site was taken, which needn't be the lowest in the cell. Where hops were searched, it then settled, step by step, into any lower minimum that it reaches with its electrons kept, either over less than 0.2 eV or, if that minimum is no hop away, by a way no higher than its lowest hop. Values are for the settled form unless they say otherwise. At charge 0 only forms with both H on metals were searched, and others may lie lower. At +2, which was searched less widely, the pair is H₂, or one H on metal with a hydroxyl near it. A formation energy has the Fermi level at the conduction edge, counts O from ½O₂ and H from ½H₂ at rest, and has Kumagai and Oba's correction for a charge's images. A level (q/q′) is the Fermi level at which those charges tie. Levels are counted from the same method's conduction edge in the perfect cell, with its atoms at rest, so a negative one is in the gap and a positive one in the band. A site that has no such form, as one that traps nothing, has no value. From each method's conduction edge, 29 levels lay on average 0.57 eV higher in r²SCAN than in the RPA with G₀W₀'s edge, and 0.40 higher in HSE06 (19 and 14% of G₀W₀'s gap). DD-PBE0's and HISS's differed from the RPA's by 2 and 5% of it (root mean squares), though their gaps are 17% wider. In a larger sample r²SCAN's offset from the RPA was about 60% greater in Ga₂O₃ than in In-rich films, and HSE06's 35% (from seven and eight levels), so both probably understate a fall in levels with Ga. Shallow forms may ionise in a larger cell, and are commonest in films with little Ga. We found no measured thermodynamic level or formation energy of this defect in an amorphous film, so those and their trends with composition are unchecked. HSE06's gap of amorphous InGaZnO₄ is 21% under measured ones, and DD-PBE0's and HISS's are 8 to 9% over."], "members": [{"member": "cell 1, site 151 (In4Zn)", "r²SCAN": 1.22, "HSE06": 1.08, "DD-PBE0": 0.8, "HISS": 0.72, "HSE06, relaxed": 1.04}, {"member": "cell 2, site 81 (In3)", "r²SCAN": 1.39, "HSE06": 1.31, "DD-PBE0": 1.02, "HISS": 0.97, "HSE06, relaxed": 1.27}, {"member": "cell 3, site 164 (In2Zn)", "r²SCAN": 1.33, "HSE06": 1.18, "DD-PBE0": 0.9, "HISS": 0.81}, {"member": "cell 4, site 76 (In3)", "r²SCAN": 1.51, "HSE06": 1.42, "DD-PBE0": 1.14, "HISS": 1.08, "HSE06, relaxed": 1.38}, {"member": "cell 5, site 113 (In3)", "note": "Its defect led to a lower form of the cell.", "r²SCAN": 0.98, "HSE06": 0.92, "DD-PBE0": 0.64, "HISS": 0.65, "HSE06, relaxed": 0.88}, {"member": "cell 6, site 100 (In2Zn)", "r²SCAN": 1.35, "HSE06": 1.25, "DD-PBE0": 0.97, "HISS": 0.92, "HSE06, relaxed": 1.21}, {"member": "cell 7, site 101 (In3)", "r²SCAN": 1.41, "HSE06": 1.31, "DD-PBE0": 1.03, "HISS": 0.97, "HSE06, relaxed": 1.24}], "agreement": {"margin": 0.05, "all methods": {"on_each_member's_sign": {"agree": 7, "disagree": 0}, "on_each_pair's_order": {"agree": 17, "disagree": 0, "too_close_to_tell": 4}}, "HSE06 against r²SCAN": {"on_each_member's_sign": {"agree": 7, "disagree": 0}, "on_each_pair's_order": {"agree": 18, "disagree": 0, "too_close_to_tell": 3}, "mean_difference": -0.103, "mean_absolute_difference_as_percent_of_the_mean_size": 7.8, "mean_absolute_difference_in_changes_between_members_as_percent_of_their_mean_size": 19.7}, "DD-PBE0 against r²SCAN": {"on_each_member's_sign": {"agree": 7, "disagree": 0}, "on_each_pair's_order": {"agree": 18, "disagree": 0, "too_close_to_tell": 3}, "mean_difference": -0.384, "mean_absolute_difference_as_percent_of_the_mean_size": 29.3, "mean_absolute_difference_in_changes_between_members_as_percent_of_their_mean_size": 18.7}, "HISS against r²SCAN": {"on_each_member's_sign": {"agree": 7, "disagree": 0}, "on_each_pair's_order": {"agree": 17, "disagree": 0, "too_close_to_tell": 4}, "mean_difference": -0.439, "mean_absolute_difference_as_percent_of_the_mean_size": 33.4, "mean_absolute_difference_in_changes_between_members_as_percent_of_their_mean_size": 36.5}, "HSE06, relaxed against r²SCAN": {"on_each_member's_sign": {"agree": 6, "disagree": 0}, "on_each_pair's_order": {"agree": 12, "disagree": 0, "too_close_to_tell": 3}, "mean_difference": -0.14, "mean_absolute_difference_as_percent_of_the_mean_size": 10.7, "mean_absolute_difference_in_changes_between_members_as_percent_of_their_mean_size": 17.2}}}, {"quantity": "the level (+2/0) from the conduction edge once each charge has made the most downhill of its lowest few hops, if any, in eV", "methods_and_checks": ["Plane-wave PAW DFT, in periodic amorphous cells of about 72 metal atoms that a learned potential quenched and r²SCAN relaxed. r²SCAN found the structures, and the hybrids are single points there. DD-PBE0 has 1/ε∞ of exact exchange, and HISS is a double range-separated hybrid. \"HSE06, relaxed\" is no single point, but has each structure converged again in HSE06. At each charge DFT relaxed starting structures about the site, and for a full shell that stayed there a learned potential proposed more. The lowest form at the site was taken, which needn't be the lowest in the cell. Where hops were searched, it then settled, step by step, into any lower minimum that it reaches with its electrons kept, either over less than 0.2 eV or, if that minimum is no hop away, by a way no higher than its lowest hop. Values are for the settled form unless they say otherwise. At charge 0 only forms with both H on metals were searched, and others may lie lower. At +2, which was searched less widely, the pair is H₂, or one H on metal with a hydroxyl near it. A formation energy has the Fermi level at the conduction edge, counts O from ½O₂ and H from ½H₂ at rest, and has Kumagai and Oba's correction for a charge's images. A level (q/q′) is the Fermi level at which those charges tie. Levels are counted from the same method's conduction edge in the perfect cell, with its atoms at rest, so a negative one is in the gap and a positive one in the band. A site that has no such form, as one that traps nothing, has no value. From each method's conduction edge, 29 levels lay on average 0.57 eV higher in r²SCAN than in the RPA with G₀W₀'s edge, and 0.40 higher in HSE06 (19 and 14% of G₀W₀'s gap). DD-PBE0's and HISS's differed from the RPA's by 2 and 5% of it (root mean squares), though their gaps are 17% wider. In a larger sample r²SCAN's offset from the RPA was about 60% greater in Ga₂O₃ than in In-rich films, and HSE06's 35% (from seven and eight levels), so both probably understate a fall in levels with Ga. Shallow forms may ionise in a larger cell, and are commonest in films with little Ga. We found no measured thermodynamic level or formation energy of this defect in an amorphous film, so those and their trends with composition are unchecked. HSE06's gap of amorphous InGaZnO₄ is 21% under measured ones, and DD-PBE0's and HISS's are 8 to 9% over."], "members": [{"member": "cell 1, site 151 (In4Zn)", "r²SCAN": 1.22, "HSE06": 1.08, "DD-PBE0": 0.8, "HISS": 0.72, "HSE06, relaxed": 1.04}, {"member": "cell 2, site 81 (In3)", "r²SCAN": 1.36, "HSE06": 1.22, "DD-PBE0": 0.94, "HISS": 0.97, "HSE06, relaxed": 1.16}, {"member": "cell 3, site 164 (In2Zn)", "r²SCAN": 1.33, "HSE06": 1.18, "DD-PBE0": 0.9, "HISS": 0.81}, {"member": "cell 4, site 76 (In3)", "r²SCAN": 1.24, "HSE06": 1.08, "DD-PBE0": 0.8, "HISS": 0.67, "HSE06, relaxed": 1.05}, {"member": "cell 5, site 113 (In3)", "note": "Its defect led to a lower form of the cell.", "r²SCAN": 0.8, "HSE06": 0.72, "DD-PBE0": 0.44, "HISS": 0.54}, {"member": "cell 6, site 100 (In2Zn)", "r²SCAN": 1.26, "HSE06": 1.13, "DD-PBE0": 0.85, "HISS": 0.86, "HSE06, relaxed": 1.09}, {"member": "cell 7, site 101 (In3)", "r²SCAN": 1.34, "HSE06": 1.23, "DD-PBE0": 0.95, "HISS": 0.97, "HSE06, relaxed": 1.18}], "agreement": {"margin": 0.05, "all methods": {"on_each_member's_sign": {"agree": 7, "disagree": 0}, "on_each_pair's_order": {"agree": 14, "disagree": 0, "too_close_to_tell": 7}}, "HSE06 against r²SCAN": {"on_each_member's_sign": {"agree": 7, "disagree": 0}, "on_each_pair's_order": {"agree": 14, "disagree": 0, "too_close_to_tell": 7}, "mean_difference": -0.13, "mean_absolute_difference_as_percent_of_the_mean_size": 10.6, "mean_absolute_difference_in_changes_between_members_as_percent_of_their_mean_size": 16.4}, "DD-PBE0 against r²SCAN": {"on_each_member's_sign": {"agree": 7, "disagree": 0}, "on_each_pair's_order": {"agree": 14, "disagree": 0, "too_close_to_tell": 7}, "mean_difference": -0.41, "mean_absolute_difference_as_percent_of_the_mean_size": 33.6, "mean_absolute_difference_in_changes_between_members_as_percent_of_their_mean_size": 16.4}, "HISS against r²SCAN": {"on_each_member's_sign": {"agree": 7, "disagree": 0}, "on_each_pair's_order": {"agree": 14, "disagree": 0, "too_close_to_tell": 7}, "mean_difference": -0.43, "mean_absolute_difference_as_percent_of_the_mean_size": 35.2, "mean_absolute_difference_in_changes_between_members_as_percent_of_their_mean_size": 66.7}, "HSE06, relaxed against r²SCAN": {"on_each_member's_sign": {"agree": 5, "disagree": 0}, "on_each_pair's_order": {"agree": 6, "disagree": 0, "too_close_to_tell": 4}, "mean_difference": -0.18, "mean_absolute_difference_as_percent_of_the_mean_size": 14.0, "mean_absolute_difference_in_changes_between_members_as_percent_of_their_mean_size": 26.3}}}, {"quantity": "the formation energy at charge +2, in eV", "methods_and_checks": ["Plane-wave PAW DFT, in periodic amorphous cells of about 72 metal atoms that a learned potential quenched and r²SCAN relaxed. r²SCAN found the structures, and the hybrids are single points there. DD-PBE0 has 1/ε∞ of exact exchange, and HISS is a double range-separated hybrid. \"HSE06, relaxed\" is no single point, but has each structure converged again in HSE06. At each charge DFT relaxed starting structures about the site, and for a full shell that stayed there a learned potential proposed more. The lowest form at the site was taken, which needn't be the lowest in the cell. Where hops were searched, it then settled, step by step, into any lower minimum that it reaches with its electrons kept, either over less than 0.2 eV or, if that minimum is no hop away, by a way no higher than its lowest hop. Values are for the settled form unless they say otherwise. At charge 0 only forms with both H on metals were searched, and others may lie lower. At +2, which was searched less widely, the pair is H₂, or one H on metal with a hydroxyl near it. A formation energy has the Fermi level at the conduction edge, counts O from ½O₂ and H from ½H₂ at rest, and has Kumagai and Oba's correction for a charge's images. A level (q/q′) is the Fermi level at which those charges tie. Levels are counted from the same method's conduction edge in the perfect cell, with its atoms at rest, so a negative one is in the gap and a positive one in the band. A site that has no such form, as one that traps nothing, has no value. From each method's conduction edge, 29 levels lay on average 0.57 eV higher in r²SCAN than in the RPA with G₀W₀'s edge, and 0.40 higher in HSE06 (19 and 14% of G₀W₀'s gap). DD-PBE0's and HISS's differed from the RPA's by 2 and 5% of it (root mean squares), though their gaps are 17% wider. In a larger sample r²SCAN's offset from the RPA was about 60% greater in Ga₂O₃ than in In-rich films, and HSE06's 35% (from seven and eight levels), so both probably understate a fall in levels with Ga. Shallow forms may ionise in a larger cell, and are commonest in films with little Ga. We found no measured thermodynamic level or formation energy of this defect in an amorphous film, so those and their trends with composition are unchecked. HSE06's gap of amorphous InGaZnO₄ is 21% under measured ones, and DD-PBE0's and HISS's are 8 to 9% over."], "members": [{"member": "cell 1, site 151 (In4Zn)", "r²SCAN": 1.22, "HSE06": 1.29, "DD-PBE0": 1.85, "HISS": 2.19, "HSE06, relaxed": 1.38}, {"member": "cell 2, site 81 (In3)", "r²SCAN": 1.4, "HSE06": 1.38, "DD-PBE0": 1.95, "HISS": 2.26, "HSE06, relaxed": 1.49}, {"member": "cell 3, site 164 (In2Zn)", "r²SCAN": 1.05, "HSE06": 1.15, "DD-PBE0": 1.72, "HISS": 2.09, "HSE06, relaxed": 1.26}, {"member": "cell 4, site 76 (In3)", "r²SCAN": 1.19, "HSE06": 1.15, "DD-PBE0": 1.72, "HISS": 2.05, "HSE06, relaxed": 1.24}, {"member": "cell 5, site 113 (In3)", "note": "Its defect led to a lower form of the cell.", "r²SCAN": 1.46, "HSE06": 1.6, "DD-PBE0": 2.16, "HISS": 2.62, "HSE06, relaxed": 1.65}, {"member": "cell 6, site 100 (In2Zn)", "r²SCAN": 0.33, "HSE06": 0.45, "DD-PBE0": 1.01, "HISS": 1.36, "HSE06, relaxed": 0.53}, {"member": "cell 7, site 101 (In3)", "r²SCAN": 1.09, "HSE06": 1.09, "DD-PBE0": 1.65, "HISS": 1.98, "HSE06, relaxed": 1.19}], "agreement": {"margin": 0.05, "all methods": {"on_each_member's_sign": {"agree": 7, "disagree": 0}, "on_each_pair's_order": {"agree": 17, "disagree": 0, "too_close_to_tell": 4}}, "HSE06 against r²SCAN": {"on_each_member's_sign": {"agree": 7, "disagree": 0}, "on_each_pair's_order": {"agree": 18, "disagree": 0, "too_close_to_tell": 3}, "mean_difference": 0.0529, "mean_absolute_difference_as_percent_of_the_mean_size": 6.3, "mean_absolute_difference_in_changes_between_members_as_percent_of_their_mean_size": 21.8}, "DD-PBE0 against r²SCAN": {"on_each_member's_sign": {"agree": 7, "disagree": 0}, "on_each_pair's_order": {"agree": 18, "disagree": 0, "too_close_to_tell": 3}, "mean_difference": 0.617, "mean_absolute_difference_as_percent_of_the_mean_size": 55.8, "mean_absolute_difference_in_changes_between_members_as_percent_of_their_mean_size": 20.9}, "HISS against r²SCAN": {"on_each_member's_sign": {"agree": 7, "disagree": 0}, "on_each_pair's_order": {"agree": 18, "disagree": 0, "too_close_to_tell": 3}, "mean_difference": 0.973, "mean_absolute_difference_as_percent_of_the_mean_size": 88.0, "mean_absolute_difference_in_changes_between_members_as_percent_of_their_mean_size": 33.2}, "HSE06, relaxed against r²SCAN": {"on_each_member's_sign": {"agree": 7, "disagree": 0}, "on_each_pair's_order": {"agree": 17, "disagree": 0, "too_close_to_tell": 4}, "mean_difference": 0.143, "mean_absolute_difference_as_percent_of_the_mean_size": 12.9, "mean_absolute_difference_in_changes_between_members_as_percent_of_their_mean_size": 18.7}}}, {"quantity": "the formation energy at charge 0, in eV", "methods_and_checks": ["Plane-wave PAW DFT, in periodic amorphous cells of about 72 metal atoms that a learned potential quenched and r²SCAN relaxed. r²SCAN found the structures, and the hybrids are single points there. DD-PBE0 has 1/ε∞ of exact exchange, and HISS is a double range-separated hybrid. \"HSE06, relaxed\" is no single point, but has each structure converged again in HSE06. At each charge DFT relaxed starting structures about the site, and for a full shell that stayed there a learned potential proposed more. The lowest form at the site was taken, which needn't be the lowest in the cell. Where hops were searched, it then settled, step by step, into any lower minimum that it reaches with its electrons kept, either over less than 0.2 eV or, if that minimum is no hop away, by a way no higher than its lowest hop. Values are for the settled form unless they say otherwise. At charge 0 only forms with both H on metals were searched, and others may lie lower. At +2, which was searched less widely, the pair is H₂, or one H on metal with a hydroxyl near it. A formation energy has the Fermi level at the conduction edge, counts O from ½O₂ and H from ½H₂ at rest, and has Kumagai and Oba's correction for a charge's images. A level (q/q′) is the Fermi level at which those charges tie. Levels are counted from the same method's conduction edge in the perfect cell, with its atoms at rest, so a negative one is in the gap and a positive one in the band. A site that has no such form, as one that traps nothing, has no value. From each method's conduction edge, 29 levels lay on average 0.57 eV higher in r²SCAN than in the RPA with G₀W₀'s edge, and 0.40 higher in HSE06 (19 and 14% of G₀W₀'s gap). DD-PBE0's and HISS's differed from the RPA's by 2 and 5% of it (root mean squares), though their gaps are 17% wider. In a larger sample r²SCAN's offset from the RPA was about 60% greater in Ga₂O₃ than in In-rich films, and HSE06's 35% (from seven and eight levels), so both probably understate a fall in levels with Ga. Shallow forms may ionise in a larger cell, and are commonest in films with little Ga. We found no measured thermodynamic level or formation energy of this defect in an amorphous film, so those and their trends with composition are unchecked. HSE06's gap of amorphous InGaZnO₄ is 21% under measured ones, and DD-PBE0's and HISS's are 8 to 9% over."], "members": [{"member": "cell 1, site 151 (In4Zn)", "r²SCAN": 3.67, "HSE06": 3.45, "DD-PBE0": 3.45, "HISS": 3.62, "HSE06, relaxed": 3.46}, {"member": "cell 2, site 81 (In3)", "r²SCAN": 4.18, "HSE06": 4.0, "DD-PBE0": 4.0, "HISS": 4.2, "HSE06, relaxed": 4.03}, {"member": "cell 3, site 164 (In2Zn)", "r²SCAN": 3.71, "HSE06": 3.52, "DD-PBE0": 3.52, "HISS": 3.71}, {"member": "cell 4, site 76 (In3)", "r²SCAN": 4.22, "HSE06": 4.0, "DD-PBE0": 4.0, "HISS": 4.2, "HSE06, relaxed": 4.0}, {"member": "cell 5, site 113 (In3)", "note": "Its defect led to a lower form of the cell.", "r²SCAN": 3.42, "HSE06": 3.45, "DD-PBE0": 3.43, "HISS": 3.92, "HSE06, relaxed": 3.42}, {"member": "cell 6, site 100 (In2Zn)", "r²SCAN": 3.02, "HSE06": 2.95, "DD-PBE0": 2.95, "HISS": 3.19, "HSE06, relaxed": 2.95}, {"member": "cell 7, site 101 (In3)", "r²SCAN": 3.91, "HSE06": 3.72, "DD-PBE0": 3.72, "HISS": 3.93, "HSE06, relaxed": 3.67}], "agreement": {"margin": 0.05, "all methods": {"on_each_member's_sign": {"agree": 7, "disagree": 0}, "on_each_pair's_order": {"agree": 16, "disagree": 2, "too_close_to_tell": 3}}, "HSE06 against r²SCAN": {"on_each_member's_sign": {"agree": 7, "disagree": 0}, "on_each_pair's_order": {"agree": 18, "disagree": 0, "too_close_to_tell": 3}, "mean_difference": -0.149, "mean_absolute_difference_as_percent_of_the_mean_size": 4.2, "mean_absolute_difference_in_changes_between_members_as_percent_of_their_mean_size": 19.8}, "DD-PBE0 against r²SCAN": {"on_each_member's_sign": {"agree": 7, "disagree": 0}, "on_each_pair's_order": {"agree": 18, "disagree": 0, "too_close_to_tell": 3}, "mean_difference": -0.151, "mean_absolute_difference_as_percent_of_the_mean_size": 4.1, "mean_absolute_difference_in_changes_between_members_as_percent_of_their_mean_size": 18.7}, "HISS against r²SCAN": {"on_each_member's_sign": {"agree": 7, "disagree": 0}, "on_each_pair's_order": {"agree": 16, "disagree": 2, "too_close_to_tell": 3}, "mean_difference": 0.0914, "mean_absolute_difference_as_percent_of_the_mean_size": 3.0, "mean_absolute_difference_in_changes_between_members_as_percent_of_their_mean_size": 38.2}, "HSE06, relaxed against r²SCAN": {"on_each_member's_sign": {"agree": 6, "disagree": 0}, "on_each_pair's_order": {"agree": 13, "disagree": 0, "too_close_to_tell": 2}, "mean_difference": -0.148, "mean_absolute_difference_as_percent_of_the_mean_size": 4.0, "mean_absolute_difference_in_changes_between_members_as_percent_of_their_mean_size": 20.1}}}, {"quantity": "the energy of filling the same site's vacancy from H₂, from charge +2 to 0, for each H and with electrons at the conduction edge, in eV", "methods_and_checks": ["Plane-wave PAW DFT, in periodic amorphous cells of about 72 metal atoms that a learned potential quenched and r²SCAN relaxed. r²SCAN found the structures, and the hybrids are single points there. DD-PBE0 has 1/ε∞ of exact exchange, and HISS is a double range-separated hybrid. \"HSE06, relaxed\" is no single point, but has each structure converged again in HSE06. At each charge DFT relaxed starting structures about the site, and for a full shell that stayed there a learned potential proposed more. The lowest form at the site was taken, which needn't be the lowest in the cell. Where hops were searched, it then settled, step by step, into any lower minimum that it reaches with its electrons kept, either over less than 0.2 eV or, if that minimum is no hop away, by a way no higher than its lowest hop. Values are for the settled form unless they say otherwise. At charge 0 only forms with both H on metals were searched, and others may lie lower. At +2, which was searched less widely, the pair is H₂, or one H on metal with a hydroxyl near it. A formation energy has the Fermi level at the conduction edge, counts O from ½O₂ and H from ½H₂ at rest, and has Kumagai and Oba's correction for a charge's images. A level (q/q′) is the Fermi level at which those charges tie. Levels are counted from the same method's conduction edge in the perfect cell, with its atoms at rest, so a negative one is in the gap and a positive one in the band. A site that has no such form, as one that traps nothing, has no value. From each method's conduction edge, 29 levels lay on average 0.57 eV higher in r²SCAN than in the RPA with G₀W₀'s edge, and 0.40 higher in HSE06 (19 and 14% of G₀W₀'s gap). DD-PBE0's and HISS's differed from the RPA's by 2 and 5% of it (root mean squares), though their gaps are 17% wider. In a larger sample r²SCAN's offset from the RPA was about 60% greater in Ga₂O₃ than in In-rich films, and HSE06's 35% (from seven and eight levels), so both probably understate a fall in levels with Ga. Shallow forms may ionise in a larger cell, and are commonest in films with little Ga. We found no measured thermodynamic level or formation energy of this defect in an amorphous film, so those and their trends with composition are unchecked. HSE06's gap of amorphous InGaZnO₄ is 21% under measured ones, and DD-PBE0's and HISS's are 8 to 9% over."], "members": [{"member": "cell 1, site 151 (In4Zn)", "r²SCAN": 0.68, "HSE06": 0.55, "DD-PBE0": 0.26, "HISS": 0.13, "HSE06, relaxed": 0.52}, {"member": "cell 3, site 164 (In2Zn)", "r²SCAN": 1.09, "HSE06": 0.99, "DD-PBE0": 0.7, "HISS": 0.57, "HSE06, relaxed": 0.98}, {"member": "cell 4, site 76 (In3)", "r²SCAN": 0.93, "HSE06": 0.76, "DD-PBE0": 0.47, "HISS": 0.27, "HSE06, relaxed": 0.72}, {"member": "cell 5, site 113 (In3)", "note": "Its defect led to a lower form of the cell.", "r²SCAN": 0.45, "HSE06": 0.35, "DD-PBE0": 0.06, "HISS": -0.05, "HSE06, relaxed": 0.31}, {"member": "cell 6, site 100 (In2Zn)", "r²SCAN": 0.79, "HSE06": 0.76, "DD-PBE0": 0.47, "HISS": 0.41, "HSE06, relaxed": 0.72}], "agreement": {"margin": 0.05, "all methods": {"on_each_member's_sign": {"agree": 4, "disagree": 0, "too_close_to_tell": 1}, "on_each_pair's_order": {"agree": 9, "disagree": 1}}, "HSE06 against r²SCAN": {"on_each_member's_sign": {"agree": 5, "disagree": 0}, "on_each_pair's_order": {"agree": 9, "disagree": 0, "too_close_to_tell": 1}, "mean_difference": -0.106, "mean_absolute_difference_as_percent_of_the_mean_size": 13.5, "mean_absolute_difference_in_changes_between_members_as_percent_of_their_mean_size": 20.3}, "DD-PBE0 against r²SCAN": {"on_each_member's_sign": {"agree": 5, "disagree": 0}, "on_each_pair's_order": {"agree": 9, "disagree": 0, "too_close_to_tell": 1}, "mean_difference": -0.396, "mean_absolute_difference_as_percent_of_the_mean_size": 50.3, "mean_absolute_difference_in_changes_between_members_as_percent_of_their_mean_size": 20.3}, "HISS against r²SCAN": {"on_each_member's_sign": {"agree": 4, "disagree": 0, "too_close_to_tell": 1}, "on_each_pair's_order": {"agree": 9, "disagree": 1}, "mean_difference": -0.522, "mean_absolute_difference_as_percent_of_the_mean_size": 66.2, "mean_absolute_difference_in_changes_between_members_as_percent_of_their_mean_size": 39.9}, "HSE06, relaxed against r²SCAN": {"on_each_member's_sign": {"agree": 5, "disagree": 0}, "on_each_pair's_order": {"agree": 9, "disagree": 0, "too_close_to_tell": 1}, "mean_difference": -0.138, "mean_absolute_difference_as_percent_of_the_mean_size": 17.5, "mean_absolute_difference_in_changes_between_members_as_percent_of_their_mean_size": 21.6}}}, {"quantity": "the barrier of the lowest hop found at charge 0 (H moves among the metals), in eV", "methods_and_checks": ["Plane-wave PAW DFT, in periodic amorphous cells of about 72 metal atoms that a learned potential quenched and r²SCAN relaxed. r²SCAN found the structures, and the hybrids are single points there. DD-PBE0 has 1/ε∞ of exact exchange, and HISS is a double range-separated hybrid. \"HSE06, relaxed\" is no single point, but has each structure converged again in HSE06. At each charge DFT relaxed starting structures about the site, and for a full shell that stayed there a learned potential proposed more. The lowest form at the site was taken, which needn't be the lowest in the cell. Where hops were searched, it then settled, step by step, into any lower minimum that it reaches with its electrons kept, either over less than 0.2 eV or, if that minimum is no hop away, by a way no higher than its lowest hop. Values are for the settled form unless they say otherwise. At charge 0 only forms with both H on metals were searched, and others may lie lower. At +2, which was searched less widely, the pair is H₂, or one H on metal with a hydroxyl near it. A hop moves an O or H by over 1.5 Å to another site, or changes what an H is bonded to. It keeps any trapped electrons at every minimum and saddle on its way, and in r²SCAN has a barrier back of at least 0.15 eV. Its barrier is r²SCAN's highest saddle over the start, with no zero-point energy or correction for images. Where it has several, those within 0.1 eV of that one were tested too, and some lower ones, as where its prefactor is large. Its rate adds the waiting time over any of them that lengthens the wait by a quarter or more in some method. An untested one may still be the slowest. A rate is along that one way, and counts no time in any minimum but the start. A hop's end may fall further. A single hop may be undone, so these aren't the activation energies of diffusion. A hop is a site's lowest of its sort in r²SCAN, even where the defect would sooner ionise. A site has no value where none of that sort was converged, and may have none where its search suggests a lower one, so those that have one needn't be typical. Nor has it one in a method in which the hop is shallow, with a filled level at its start or a counted saddle over the conduction edge or within 0.3 eV of it. Against the RPA at the same structures, 36 barriers of defects with H were on average 12% lower in r²SCAN, and 7 to 8% in HSE06 and DD-PBE0, while HISS's scattered by 12%. For 24 of bare vacancies, the root mean square difference was 5% in HSE06 and DD-PBE0, 10% in r²SCAN and 14% in HISS. Converged again in cells eight times as large, in r²SCAN at the lower cutoff, 61 barriers moved by 0.10 eV (root mean square; 12% of their mean), and most where the defect rearranges the film widely. Nine more had saddles whose filled level lay over r²SCAN's conduction edge or within 0.3 eV of it, and at least four of those ionised. Even with their electrons kept at the defect, the nine fell by 25% on average (17% in HSE06 at those structures), and two by over 75%. We found no measured barrier or rate that is known to be this defect's, so these values are unchecked. Models of films' anneals and transistors' drift that were built on like calculations have missed their tests against measurements."], "members": [{"member": "cell 1, site 151 (In4Zn)", "r²SCAN": 0.77, "HSE06": 0.91, "DD-PBE0": 0.9, "HISS": 1.08, "HSE06, relaxed": 0.89}, {"member": "cell 2, site 81 (In3)", "r²SCAN": 0.53, "HSE06": 0.56, "DD-PBE0": 0.55, "HISS": 0.68, "HSE06, relaxed": 0.56}, {"member": "cell 3, site 164 (In2Zn)", "note": "In r²SCAN it would probably ionise first.", "r²SCAN": 0.41, "HSE06": 0.4, "DD-PBE0": 0.4, "HISS": 0.37}, {"member": "cell 4, site 76 (In3)", "r²SCAN": 0.43, "HSE06": 0.37, "DD-PBE0": 0.37, "HISS": 0.39, "HSE06, relaxed": 0.38}, {"member": "cell 5, site 113 (In3)", "note": "Its defect led to a lower form of the cell.", "r²SCAN": 0.88, "HSE06": 0.77, "DD-PBE0": 0.78, "HISS": 0.73, "HSE06, relaxed": 0.78}, {"member": "cell 6, site 100 (In2Zn)", "r²SCAN": 1.03, "HSE06": 0.95, "DD-PBE0": 0.96, "HISS": 0.93, "HSE06, relaxed": 0.96}, {"member": "cell 7, site 101 (In3)", "r²SCAN": 0.64, "HSE06": 0.69, "DD-PBE0": 0.69, "HISS": 0.76, "HSE06, relaxed": 0.73}], "agreement": {"margin": 0.05, "all methods": {"on_each_member's_sign": {"agree": 7, "disagree": 0}, "on_each_pair's_order": {"agree": 16, "disagree": 2, "too_close_to_tell": 3}}, "HSE06 against r²SCAN": {"on_each_member's_sign": {"agree": 7, "disagree": 0}, "on_each_pair's_order": {"agree": 18, "disagree": 1, "too_close_to_tell": 2}, "mean_difference": -0.00571, "mean_absolute_difference_as_percent_of_the_mean_size": 10.2, "mean_absolute_difference_in_changes_between_members_as_percent_of_their_mean_size": 36.7}, "DD-PBE0 against r²SCAN": {"on_each_member's_sign": {"agree": 7, "disagree": 0}, "on_each_pair's_order": {"agree": 19, "disagree": 1, "too_close_to_tell": 1}, "mean_difference": -0.00571, "mean_absolute_difference_as_percent_of_the_mean_size": 9.4, "mean_absolute_difference_in_changes_between_members_as_percent_of_their_mean_size": 33.7}, "HISS against r²SCAN": {"on_each_member's_sign": {"agree": 7, "disagree": 0}, "on_each_pair's_order": {"agree": 16, "disagree": 2, "too_close_to_tell": 3}, "mean_difference": 0.0357, "mean_absolute_difference_as_percent_of_the_mean_size": 19.4, "mean_absolute_difference_in_changes_between_members_as_percent_of_their_mean_size": 68.0}, "HSE06, relaxed against r²SCAN": {"on_each_member's_sign": {"agree": 6, "disagree": 0}, "on_each_pair's_order": {"agree": 13, "disagree": 1, "too_close_to_tell": 1}, "mean_difference": 0.00333, "mean_absolute_difference_as_percent_of_the_mean_size": 10.7, "mean_absolute_difference_in_changes_between_members_as_percent_of_their_mean_size": 39.7}}}, {"quantity": "the barrier of the lowest hop found at charge 0 (from two H on metals to H₂), in eV", "methods_and_checks": ["Plane-wave PAW DFT, in periodic amorphous cells of about 72 metal atoms that a learned potential quenched and r²SCAN relaxed. r²SCAN found the structures, and the hybrids are single points there. DD-PBE0 has 1/ε∞ of exact exchange, and HISS is a double range-separated hybrid. \"HSE06, relaxed\" is no single point, but has each structure converged again in HSE06. At each charge DFT relaxed starting structures about the site, and for a full shell that stayed there a learned potential proposed more. The lowest form at the site was taken, which needn't be the lowest in the cell. Where hops were searched, it then settled, step by step, into any lower minimum that it reaches with its electrons kept, either over less than 0.2 eV or, if that minimum is no hop away, by a way no higher than its lowest hop. Values are for the settled form unless they say otherwise. At charge 0 only forms with both H on metals were searched, and others may lie lower. At +2, which was searched less widely, the pair is H₂, or one H on metal with a hydroxyl near it. A hop moves an O or H by over 1.5 Å to another site, or changes what an H is bonded to. It keeps any trapped electrons at every minimum and saddle on its way, and in r²SCAN has a barrier back of at least 0.15 eV. Its barrier is r²SCAN's highest saddle over the start, with no zero-point energy or correction for images. Where it has several, those within 0.1 eV of that one were tested too, and some lower ones, as where its prefactor is large. Its rate adds the waiting time over any of them that lengthens the wait by a quarter or more in some method. An untested one may still be the slowest. A rate is along that one way, and counts no time in any minimum but the start. A hop's end may fall further. A single hop may be undone, so these aren't the activation energies of diffusion. A hop is a site's lowest of its sort in r²SCAN, even where the defect would sooner ionise. A site has no value where none of that sort was converged, and may have none where its search suggests a lower one, so those that have one needn't be typical. Nor has it one in a method in which the hop is shallow, with a filled level at its start or a counted saddle over the conduction edge or within 0.3 eV of it. Against the RPA at the same structures, 36 barriers of defects with H were on average 12% lower in r²SCAN, and 7 to 8% in HSE06 and DD-PBE0, while HISS's scattered by 12%. For 24 of bare vacancies, the root mean square difference was 5% in HSE06 and DD-PBE0, 10% in r²SCAN and 14% in HISS. Converged again in cells eight times as large, in r²SCAN at the lower cutoff, 61 barriers moved by 0.10 eV (root mean square; 12% of their mean), and most where the defect rearranges the film widely. Nine more had saddles whose filled level lay over r²SCAN's conduction edge or within 0.3 eV of it, and at least four of those ionised. Even with their electrons kept at the defect, the nine fell by 25% on average (17% in HSE06 at those structures), and two by over 75%. We found no measured barrier or rate that is known to be this defect's, so these values are unchecked. Models of films' anneals and transistors' drift that were built on like calculations have missed their tests against measurements."], "members": [{"member": "cell 2, site 81 (In3)", "HSE06": 1.13, "DD-PBE0": 1.14, "HISS": 1.38, "HSE06, relaxed": 1.13}, {"member": "cell 5, site 113 (In3)", "note": "Its defect led to a lower form of the cell.", "HSE06": 1.02, "DD-PBE0": 1.04, "HISS": 1.12, "HSE06, relaxed": 1.04}, {"member": "cell 6, site 100 (In2Zn)", "HSE06": 1.46, "DD-PBE0": 1.47, "HISS": 1.72, "HSE06, relaxed": 1.46}], "agreement": {"margin": 0.05, "all methods": {"on_each_member's_sign": {"agree": 3, "disagree": 0}, "on_each_pair's_order": {"agree": 3, "disagree": 0}}, "DD-PBE0 against HSE06": {"on_each_member's_sign": {"agree": 3, "disagree": 0}, "on_each_pair's_order": {"agree": 3, "disagree": 0}, "mean_difference": 0.0133, "mean_absolute_difference_as_percent_of_the_mean_size": 1.1, "mean_absolute_difference_in_changes_between_members_as_percent_of_their_mean_size": 2.3}, "HISS against HSE06": {"on_each_member's_sign": {"agree": 3, "disagree": 0}, "on_each_pair's_order": {"agree": 3, "disagree": 0}, "mean_difference": 0.203, "mean_absolute_difference_as_percent_of_the_mean_size": 16.9, "mean_absolute_difference_in_changes_between_members_as_percent_of_their_mean_size": 36.4}, "HSE06, relaxed against HSE06": {"on_each_member's_sign": {"agree": 3, "disagree": 0}, "on_each_pair's_order": {"agree": 3, "disagree": 0}, "mean_difference": 0.00667, "mean_absolute_difference_as_percent_of_the_mean_size": 0.6, "mean_absolute_difference_in_changes_between_members_as_percent_of_their_mean_size": 4.5}}}, {"quantity": "the barrier of the lowest hop found at charge 0 (from two H on metals to one H on metal and a hydroxyl), in eV", "methods_and_checks": ["Plane-wave PAW DFT, in periodic amorphous cells of about 72 metal atoms that a learned potential quenched and r²SCAN relaxed. r²SCAN found the structures, and the hybrids are single points there. DD-PBE0 has 1/ε∞ of exact exchange, and HISS is a double range-separated hybrid. \"HSE06, relaxed\" is no single point, but has each structure converged again in HSE06. At each charge DFT relaxed starting structures about the site, and for a full shell that stayed there a learned potential proposed more. The lowest form at the site was taken, which needn't be the lowest in the cell. Where hops were searched, it then settled, step by step, into any lower minimum that it reaches with its electrons kept, either over less than 0.2 eV or, if that minimum is no hop away, by a way no higher than its lowest hop. Values are for the settled form unless they say otherwise. At charge 0 only forms with both H on metals were searched, and others may lie lower. At +2, which was searched less widely, the pair is H₂, or one H on metal with a hydroxyl near it. A hop moves an O or H by over 1.5 Å to another site, or changes what an H is bonded to. It keeps any trapped electrons at every minimum and saddle on its way, and in r²SCAN has a barrier back of at least 0.15 eV. Its barrier is r²SCAN's highest saddle over the start, with no zero-point energy or correction for images. Where it has several, those within 0.1 eV of that one were tested too, and some lower ones, as where its prefactor is large. Its rate adds the waiting time over any of them that lengthens the wait by a quarter or more in some method. An untested one may still be the slowest. A rate is along that one way, and counts no time in any minimum but the start. A hop's end may fall further. A single hop may be undone, so these aren't the activation energies of diffusion. A hop is a site's lowest of its sort in r²SCAN, even where the defect would sooner ionise. A site has no value where none of that sort was converged, and may have none where its search suggests a lower one, so those that have one needn't be typical. Nor has it one in a method in which the hop is shallow, with a filled level at its start or a counted saddle over the conduction edge or within 0.3 eV of it. Against the RPA at the same structures, 36 barriers of defects with H were on average 12% lower in r²SCAN, and 7 to 8% in HSE06 and DD-PBE0, while HISS's scattered by 12%. For 24 of bare vacancies, the root mean square difference was 5% in HSE06 and DD-PBE0, 10% in r²SCAN and 14% in HISS. Converged again in cells eight times as large, in r²SCAN at the lower cutoff, 61 barriers moved by 0.10 eV (root mean square; 12% of their mean), and most where the defect rearranges the film widely. Nine more had saddles whose filled level lay over r²SCAN's conduction edge or within 0.3 eV of it, and at least four of those ionised. Even with their electrons kept at the defect, the nine fell by 25% on average (17% in HSE06 at those structures), and two by over 75%. We found no measured barrier or rate that is known to be this defect's, so these values are unchecked. Models of films' anneals and transistors' drift that were built on like calculations have missed their tests against measurements."], "members": [{"member": "cell 2, site 81 (In3)", "HSE06": 1.18, "DD-PBE0": 1.19, "HISS": 1.46, "HSE06, relaxed": 1.16}, {"member": "cell 5, site 113 (In3)", "note": "Its defect led to a lower form of the cell.", "r²SCAN": 0.73, "HSE06": 0.75, "DD-PBE0": 0.76, "HISS": 0.95, "HSE06, relaxed": 0.76}, {"member": "cell 6, site 100 (In2Zn)", "r²SCAN": 1.14, "HSE06": 1.14, "DD-PBE0": 1.15, "HISS": 1.33, "HSE06, relaxed": 1.15}, {"member": "cell 7, site 101 (In3)", "r²SCAN": 1.19, "HSE06": 1.25, "DD-PBE0": 1.25, "HISS": 1.46, "HSE06, relaxed": 1.31}], "agreement": {"margin": 0.05, "all methods": {"on_each_member's_sign": {"agree": 4, "disagree": 0}, "on_each_pair's_order": {"agree": 3, "disagree": 0, "too_close_to_tell": 3}}, "DD-PBE0 against HSE06": {"on_each_member's_sign": {"agree": 4, "disagree": 0}, "on_each_pair's_order": {"agree": 5, "disagree": 0, "too_close_to_tell": 1}, "mean_difference": 0.0075, "mean_absolute_difference_as_percent_of_the_mean_size": 0.7, "mean_absolute_difference_in_changes_between_members_as_percent_of_their_mean_size": 1.9}, "HISS against HSE06": {"on_each_member's_sign": {"agree": 4, "disagree": 0}, "on_each_pair's_order": {"agree": 4, "disagree": 0, "too_close_to_tell": 2}, "mean_difference": 0.22, "mean_absolute_difference_as_percent_of_the_mean_size": 20.4, "mean_absolute_difference_in_changes_between_members_as_percent_of_their_mean_size": 18.2}, "HSE06, relaxed against HSE06": {"on_each_member's_sign": {"agree": 4, "disagree": 0}, "on_each_pair's_order": {"agree": 5, "disagree": 0, "too_close_to_tell": 1}, "mean_difference": 0.015, "mean_absolute_difference_as_percent_of_the_mean_size": 2.3, "mean_absolute_difference_in_changes_between_members_as_percent_of_their_mean_size": 15.6}, "r²SCAN against HSE06": {"on_each_member's_sign": {"agree": 3, "disagree": 0}, "on_each_pair's_order": {"agree": 2, "disagree": 0, "too_close_to_tell": 1}, "mean_difference": -0.0267, "mean_absolute_difference_as_percent_of_the_mean_size": 2.5, "mean_absolute_difference_in_changes_between_members_as_percent_of_their_mean_size": 12.0}}}, {"quantity": "the energy of filling the same site's vacancy from H₂, from charge 0 to 0, for each H and with electrons at the conduction edge, in eV", "methods_and_checks": ["Plane-wave PAW DFT, in periodic amorphous cells of about 72 metal atoms that a learned potential quenched and r²SCAN relaxed. r²SCAN found the structures, and the hybrids are single points there. DD-PBE0 has 1/ε∞ of exact exchange, and HISS is a double range-separated hybrid. \"HSE06, relaxed\" is no single point, but has each structure converged again in HSE06. At each charge DFT relaxed starting structures about the site, and for a full shell that stayed there a learned potential proposed more. The lowest form at the site was taken, which needn't be the lowest in the cell. Where hops were searched, it then settled, step by step, into any lower minimum that it reaches with its electrons kept, either over less than 0.2 eV or, if that minimum is no hop away, by a way no higher than its lowest hop. Values are for the settled form unless they say otherwise. At charge 0 only forms with both H on metals were searched, and others may lie lower. At +2, which was searched less widely, the pair is H₂, or one H on metal with a hydroxyl near it. A formation energy has the Fermi level at the conduction edge, counts O from ½O₂ and H from ½H₂ at rest, and has Kumagai and Oba's correction for a charge's images. A level (q/q′) is the Fermi level at which those charges tie. Levels are counted from the same method's conduction edge in the perfect cell, with its atoms at rest, so a negative one is in the gap and a positive one in the band. A site that has no such form, as one that traps nothing, has no value. From each method's conduction edge, 29 levels lay on average 0.57 eV higher in r²SCAN than in the RPA with G₀W₀'s edge, and 0.40 higher in HSE06 (19 and 14% of G₀W₀'s gap). DD-PBE0's and HISS's differed from the RPA's by 2 and 5% of it (root mean squares), though their gaps are 17% wider. In a larger sample r²SCAN's offset from the RPA was about 60% greater in Ga₂O₃ than in In-rich films, and HSE06's 35% (from seven and eight levels), so both probably understate a fall in levels with Ga. Shallow forms may ionise in a larger cell, and are commonest in films with little Ga. We found no measured thermodynamic level or formation energy of this defect in an amorphous film, so those and their trends with composition are unchecked. HSE06's gap of amorphous InGaZnO₄ is 21% under measured ones, and DD-PBE0's and HISS's are 8 to 9% over."], "members": [{"member": "cell 3, site 164 (In2Zn)", "r²SCAN": 0.21, "HSE06": 0.27, "DD-PBE0": 0.26, "HISS": 0.12, "HSE06, relaxed": 0.27}, {"member": "cell 4, site 76 (In3)", "r²SCAN": 0.4, "HSE06": 0.47, "DD-PBE0": 0.47, "HISS": 0.39, "HSE06, relaxed": 0.47}, {"member": "cell 5, site 113 (In3)", "note": "Its defect led to a lower form of the cell. The bare vacancy is shallow in r²SCAN.", "r²SCAN": 0.17, "HSE06": 0.26, "DD-PBE0": 0.24, "HISS": 0.18, "HSE06, relaxed": 0.25}, {"member": "cell 6, site 100 (In2Zn)", "note": "The bare vacancy is shallow in r²SCAN.", "r²SCAN": -0.73, "HSE06": -0.74, "DD-PBE0": -0.75, "HISS": -0.98, "HSE06, relaxed": -0.73}], "agreement": {"margin": 0.05, "all methods": {"on_each_member's_sign": {"agree": 4, "disagree": 0}, "on_each_pair's_order": {"agree": 5, "disagree": 0, "too_close_to_tell": 1}}, "HSE06 against r²SCAN": {"on_each_member's_sign": {"agree": 4, "disagree": 0}, "on_each_pair's_order": {"agree": 5, "disagree": 0, "too_close_to_tell": 1}, "mean_difference": 0.0525, "mean_absolute_difference_as_percent_of_the_mean_size": 15.2, "mean_absolute_difference_in_changes_between_members_as_percent_of_their_mean_size": 9.0}, "DD-PBE0 against r²SCAN": {"on_each_member's_sign": {"agree": 4, "disagree": 0}, "on_each_pair's_order": {"agree": 5, "disagree": 0, "too_close_to_tell": 1}, "mean_difference": 0.0425, "mean_absolute_difference_as_percent_of_the_mean_size": 13.9, "mean_absolute_difference_in_changes_between_members_as_percent_of_their_mean_size": 8.5}, "HISS against r²SCAN": {"on_each_member's_sign": {"agree": 4, "disagree": 0}, "on_each_pair's_order": {"agree": 5, "disagree": 0, "too_close_to_tell": 1}, "mean_difference": -0.085, "mean_absolute_difference_as_percent_of_the_mean_size": 23.8, "mean_absolute_difference_in_changes_between_members_as_percent_of_their_mean_size": 25.1}, "HSE06, relaxed against r²SCAN": {"on_each_member's_sign": {"agree": 4, "disagree": 0}, "on_each_pair's_order": {"agree": 5, "disagree": 0, "too_close_to_tell": 1}, "mean_difference": 0.0525, "mean_absolute_difference_as_percent_of_the_mean_size": 13.9, "mean_absolute_difference_in_changes_between_members_as_percent_of_their_mean_size": 7.3}}}]}